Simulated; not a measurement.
{"formula": "BaCuPuTe3", "space_group": "Cmcm", "property": "band gap", "method": {"name": "HSE06, without phonons or spin–orbit coupling", "program": "dft", "known_error": "We have no test on such magnets, and in our tests on four magnetic dioxides of actinides HSE06 missed the measured gap by 0.3 eV on average."}, "notes": ["Whether the gap is direct is judged in the zone of the magnetic cell, which is twice as large as the crystal's primitive cell and folds its bands.", "Spin–orbit coupling, which is left out, splits the 5f bands of plutonium, and may change this gap markedly.", "HSE06 with spin–orbit coupling isn't set up here for magnets.", "The remaining notes are on the crystal's structure and ground state.", "A partly filled 5f shell has several states in r²SCAN, and a calculation can end in one that is up to 0.1 eV per atom above the lowest, with another gap and another ranking of the magnetic orders.", "Spin–orbit coupling, which is left out, splits the 5f bands of plutonium, and may change the band gap markedly.", "r²SCAN+rVV10 can choose the wrong magnetic order, or give one to a crystal that really has none."], "caution": "The crystal's structure or ground state is in some doubt; see the notes after the results.", "values": {"band_gap_eV": 0.98, "gap_type": "direct", "least_direct_gap_eV": 0.98, "band_gap_with_spin_orbit_eV": null}, "structure": {"cell": {"a": 4.452, "b": 14.832, "c": 11.542}, "sites": [["Ba", "4c", 0, 0.2517, 0.25], ["Cu", "4c", 0, 0.534, 0.25], ["Pu", "4a", 0, 0, 0], ["Te", "4c", 0, 0.9303, 0.25], ["Te", "8f", 0, 0.3611, 0.5658]], "relaxed_in": "r²SCAN+rVV10", "starting_structure": "a calculated one from the Alexandria database"}, "ground_state": {"method": "r²SCAN+rVV10", "program": "dft", "energy_above_hull_meV_per_atom": 0, "band_gap_eV": 0.3, "magnetic_order": "antiferromagnetic"}, "notes_on_the_results": {"notes": ["The remaining notes are on the crystal's structure and ground state.", "The ground state's moments on plutonium are the spins alone, without the orbital moments that spin–orbit coupling brings. The real moments on plutonium, and their order, may be quite different, or they may vanish."]}, "run_times": {"this_property": ["HSE06 single point with band energies, 3 runs (24 atoms, 12 k-points, bands at 4 k-points, spin-polarised): 39 to 95 min each on 32 vCPUs (Intel Xeon), summing to 2.9 h.", "PBEsol+U single point (24 atoms, 4 k-points, spin-polarised): 4.6 min on 16 vCPUs (Intel Xeon).", "PBEsol+U single point (24 atoms, 4 k-points, spin-polarised): 76 s on 4 vCPUs (Intel Xeon).", "PBEsol+U search for the lowest filling of the orbitals (24 atoms, 4 k-points, spin-polarised, light settings): 13 min on 4 vCPUs (Intel Xeon).", "Together these used 95 vCPU-hours."]}}